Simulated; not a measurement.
{"formula": "NiRhTaO6", "space_group": "P4_2nm", "property": "magnetic ground state among collinear orders", "method": {"name": "r²SCAN+U (U = 2.4 eV on Ni)", "program": "dft", "known_error": "On oxides and halides with a U in our tests, it told rightly whether a magnet has a net moment or is an antiferromagnet in 158 of 184, missed measured ordered moments by 0.3 μB on average, and gave an order to 10 of 11 that really have none. Its competing phases and elements may have used one too. Put on one zero, their energies agreed within 0.13 meV per atom in nine of ten, but about one magnetic run in fifty ended in another state."}, "notes": ["The moments are spins alone, and a site's is that within a sphere whose radius is about 0.4 of its atom's shortest bond. That holds only a third to three quarters of a 4d or 5d ion's spin.", "A label such as O1 counts that element's sites, in the structure's order.", "The values with spin–orbit coupling rest on a further run, with no atom moved and the spins started along c. All the others leave it out.", "The magnetic orders were compared without spin–orbit coupling, which is strong on Rh, and can change which is lowest."], "caution": "Some of these results are doubtful; see the notes after them.", "structure": {"cell": {"a": 4.615, "c": 9.118}, "sites": [["Ni", "2a", 0, 0, 0], ["Rh", "2a", 0, 0, 0.3345], ["Ta", "2a", 0, 0, 0.6662], ["O", "4c", 0.1942, 0.1942, 0.5011], ["O", "4c", 0.1971, 0.1971, 0.1715], ["O", "4c", 0.207, 0.207, 0.8279]], "relaxed_in": "r²SCAN+U (U = 2.4 eV on Ni)", "starting_structure": "a calculated one from the Alexandria database"}, "values": {"magnetic_order": "antiferromagnetic", "kind_of_order_is_decided_in_this_method": true, "net_moment_μB_per_formula_unit": 0.0, "site_moments_μB": {"Ni": [1.61, -1.61], "Rh": [0.77, -0.77], "O1": [0.1, -0.1], "O2": [0.04, -0.04], "O3": [0.13, -0.13]}, "with_spin_orbit": {"sizes_of_spin_moments_μB": {"Ni": 1.61, "Rh": 0.76}}, "without_it_on_the_same_k_points": {"sizes_of_spin_moments_μB": {"Ni": 1.61, "Rh": 0.77}}, "list_of_orders": [{"order": "the ground state's order (spins opposed in none of the Ni–Rh pairs at 3.04 Å, half at 3.61 Å, all of the Ni–Ni pairs at 4.64 Å and all of the Ni–Rh pairs at 6.06 Å)", "energy_meV_per_magnetic_atom": -74}, {"order": "Ni opposed to Rh (spins opposed in all of the Ni–Rh pairs at 3.04 Å, all at 3.61 Å, none of the Ni–Ni pairs at 4.64 Å and all of the Ni–Rh pairs at 6.06 Å)", "energy_meV_per_magnetic_atom": -55}, {"order": "spins opposed in all of the Ni–Rh pairs at 3.04 Å, half at 3.61 Å, all of the Ni–Ni pairs at 4.64 Å and none of the Ni–Rh pairs at 6.06 Å", "energy_meV_per_magnetic_atom": -54}, {"order": "parallel spins", "energy_meV_per_magnetic_atom": 0}]}, "ground_state": {"method": "r²SCAN+U", "program": "dft", "energy_above_hull_meV_per_atom": 77}, "notes_on_the_results": {"notes": ["By their coarse meshes of k-points, the list's energies can be several meV off.", "Spins are parallel out to 3.05 Å, and opposed in half of the Ni–Rh pairs at 3.59 Å and in all of the Ni–Ni pairs at 4.61 Å.", "This is the lowest state found from 15 collinear starts. The list's distances and energies, per Ni or Rh atom, are from rougher runs with fewer k-points, on the structure relaxed from parallel spins. With the two compared states relaxed and with the full k-points, this state lies 82 meV per Ni or Rh atom below parallel spins. The list leaves out further states, from −33 up. In the list, the states at −55 and 0 are metals.", "The electrons with a U may settle in several states, and this is the lowest that a search found in this cell.", "The crystal has moments on Rh, which has no U, and in our tests on such compounds the gap in r²SCAN+U was typically a third of HSE06's."]}}